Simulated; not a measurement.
{"material": "amorphous Al₇₉P₂₁ oxide", "family": "silicate glasses and oxynitrides", "design": {"base": "Al", "second": "P", "second_percent": 21, "third": null, "third_percent": 0, "fourth": null, "fourth_percent": 0, "nitrogen": 0}, "nominal_atomic_percent": {"Al": 29.15, "O": 63.1, "P": 7.75}, "method": "One cell of this glass, which learned potentials quenched from the melt and DFT then relaxed. One cell's values scatter about the glass's. Springs kept the hot anions from pairing. So fast a quench leaves more disorder than a real glass has, and the composition may really crystallise or unmix. VASP then calculated the cells in r²SCAN+rVV10 at one k-point, without spin. A cell counts as relaxed if no force is over 0.15 eV/Å. A learned potential proposes how the ions follow a strain or a field, and directions in which it slides are pinned. That can leave one cell's modulus a fifth too high. The moduli are Voigt's averages, an upper bound. Neighbours are counted within 1.32 times the cation's usual distance to its three nearest anions, and their means are over the cations. The mean bond length averages each kind of bond's median. The formation energy is from the elements' crystals and molecules, whose runs had their own cutoff and k-meshes, with no correction. The electrons' responses are plain r²SCAN's. The spectrum is of independent electrons on a finer mesh, with the empty bands raised by HSE06's shift. Tauc's line is fitted where α is 30,000 to 200,000 per cm, and no gap is given where it ends well below the cells' lowest transitions. The index is at 633 nm, from ε∞ in a finite field, with that spectrum's dispersion.", "check_against_measurements": {"summary": "Against measurements on dense films and bulk glasses of oxides and oxynitrides, this method's mean error, and its root-mean-square error in a change, were: density 1% low and 5% (45 cases); Young's modulus 18% low and 21% (29 cases); index 1% high and 3% (34 cases); dielectric constant κ 3% low and 37% (76 cases); Tauc gap 13% low and 23% (31 cases, and 1 with no value). Over amorphous materials of all sorts, they were 1% high and 2% for 50 bond lengths, and 1% high and 13% for 53 coordination numbers. No formation energy or thermal conductivity was compared.", "properties": {"density": {"bar": "met", "least_change_taken_as_resolved": "12%"}, "Young's modulus": {"bar": "missed, with an error in a change of 21% (23% among films), against a bar of 11% and 64% for predicting no change", "least_change_taken_as_resolved": "26%"}, "refractive index": {"bar": "missed, with an error in a change of 4.1% among films, against a bar of 3.5% and 19% for predicting no change", "least_change_taken_as_resolved": "7%"}, "dielectric constant κ": {"bar": "missed, with an error in a change of 37% (45% among films), against a bar of 15% and 90% for predicting no change", "least_change_taken_as_resolved": "45%"}, "Tauc gap": {"bar": "missed, with an error in a change of 23%, against a bar of 9% and 39% for predicting no change", "least_change_taken_as_resolved": "26%"}, "mean bond length": {"bar": "missed, with an error in a change of 2.7% among films, against a bar of 2% and 22% for predicting no change", "least_change_taken_as_resolved": "4%"}, "mean coordination number": {"bar": "missed, with an error in a change of 13% (15% among films), against a bar of 10% and 69% for predicting no change", "least_change_taken_as_resolved": "17%"}}}, "atoms_in_the_cell": {"Al": 30, "O": 65, "P": 8}, "density_g_per_cm3": 2.808, "youngs_modulus_gpa": 110.577, "mean_coordination": 4.289, "mean_bond_length_angstrom": 1.744, "formation_energy_ev_per_atom": -3.039, "bulk_modulus_gpa": 77.139, "shear_modulus_gpa": 43.842, "failures": [], "structure_from_the_learned_potential": {"cubic_cell_side_angstrom": 10.738, "positions_angstrom": {"Al": [[2.684, 2.027, 3.198], [0.089, 0.669, 2.85], [2.386, 7.636, 6.047], [8.037, 0.233, 1.605], [0.983, 4.795, 4.945], [9.396, 7.018, 5.467], [2.563, 2.122, 6.119], [0.0, 5.951, 7.605], [7.812, 6.666, 8.302], [4.614, 8.444, 3.878], [4.378, 4.53, 2.252], [8.567, 4.171, 9.076], [3.827, 3.469, 9.873], [8.785, 10.15, 4.581], [7.232, 6.196, 0.783], [5.162, 3.908, 7.183], [1.277, 8.206, 8.798], [2.207, 10.015, 4.429], [0.434, 3.801, 1.977], [9.068, 7.84, 2.664], [4.064, 9.074, 9.83], [1.871, 6.695, 3.293], [7.985, 4.306, 5.98], [1.683, 10.341, 7.571], [5.086, 3.315, 4.627], [6.778, 6.036, 3.863], [9.226, 9.136, 7.603], [10.303, 2.209, 5.397], [0.128, 1.319, 0.096], [0.949, 4.245, 9.924]], "O": [[4.79, 5.579, 6.597], [10.381, 4.735, 8.818], [5.414, 6.002, 1.09], [2.299, 1.149, 7.475], [1.605, 0.389, 0.19], [7.663, 10.283, 10.716], [9.926, 0.778, 4.384], [0.678, 2.965, 0.354], [4.082, 7.932, 6.592], [5.209, 3.712, 8.845], [9.41, 7.183, 7.493], [1.165, 10.128, 3.106], [2.685, 9.236, 8.733], [10.155, 7.338, 3.92], [7.955, 5.941, 5.141], [0.573, 5.343, 0.655], [3.822, 3.911, 0.799], [10.104, 1.103, 9.331], [7.193, 0.088, 4.865], [2.878, 8.288, 4.101], [7.878, 5.787, 9.865], [6.932, 7.932, 0.311], [7.563, 6.867, 2.56], [9.144, 3.387, 5.166], [5.643, 4.743, 3.564], [0.194, 9.439, 8.149], [7.963, 5.0, 7.6], [6.461, 7.327, 7.252], [9.628, 7.201, 1.096], [1.459, 6.996, 7.538], [2.658, 1.014, 4.677], [8.494, 0.041, 7.756], [5.733, 9.269, 9.333], [3.569, 1.696, 10.074], [0.959, 2.266, 2.849], [2.42, 4.22, 9.121], [3.343, 1.238, 1.833], [7.627, 2.013, 1.686], [8.058, 8.494, 8.945], [1.83, 9.381, 6.059], [1.029, 4.997, 3.186], [6.377, 3.616, 5.894], [4.885, 10.085, 4.314], [9.451, 3.666, 2.205], [3.59, 3.484, 3.515], [2.126, 6.19, 5.032], [9.049, 8.88, 5.794], [9.847, 0.679, 1.385], [6.452, 10.67, 2.472], [5.611, 7.238, 4.818], [3.413, 6.211, 2.3], [8.485, 2.581, 8.095], [4.0, 3.091, 6.111], [8.754, 3.257, 10.574], [0.63, 7.402, 10.126], [8.755, 9.577, 2.87], [10.364, 1.384, 6.934], [4.878, 8.201, 2.184], [10.497, 5.58, 5.935], [3.748, 7.545, 0.018], [3.891, 10.196, 0.352], [1.245, 7.486, 1.817], [7.287, 4.492, 1.405], [5.514, 1.725, 3.988], [1.163, 3.126, 5.525]], "P": [[0.343, 6.871, 0.778], [3.097, 0.752, 0.412], [6.039, 0.318, 3.878], [5.26, 6.985, 6.407], [8.264, 3.337, 1.291], [4.345, 7.062, 1.327], [7.075, 9.052, 10.052], [9.308, 1.303, 8.051]]}}, "structure_relaxed_by_dft": {"cubic_cell_side_angstrom": 10.743, "positions_angstrom": {"Al": [[2.691, 2.023, 3.196], [0.095, 0.668, 2.838], [2.379, 7.628, 6.059], [8.041, 0.238, 1.602], [0.971, 4.797, 4.943], [9.386, 7.028, 5.475], [2.555, 2.116, 6.117], [10.727, 5.953, 7.605], [7.809, 6.667, 8.303], [4.616, 8.455, 3.874], [4.385, 4.526, 2.251], [8.571, 4.174, 9.083], [3.837, 3.465, 9.879], [8.798, 10.16, 4.577], [7.235, 6.194, 0.785], [5.153, 3.904, 7.179], [1.271, 8.207, 8.81], [2.196, 10.01, 4.426], [0.45, 3.808, 1.97], [9.051, 7.848, 2.664], [4.061, 9.071, 9.835], [1.912, 6.68, 3.294], [7.981, 4.31, 5.982], [1.686, 10.333, 7.574], [5.086, 3.315, 4.625], [6.774, 6.041, 3.871], [9.221, 9.143, 7.616], [10.295, 2.212, 5.383], [0.136, 1.326, 0.088], [0.957, 4.258, 9.931]], "O": [[4.802, 5.579, 6.599], [10.384, 4.746, 8.831], [5.424, 5.998, 1.086], [2.269, 1.149, 7.472], [1.614, 0.402, 0.197], [7.671, 10.278, 10.725], [9.931, 0.783, 4.366], [0.683, 2.974, 0.348], [4.077, 7.922, 6.604], [5.215, 3.708, 8.844], [9.403, 7.19, 7.49], [1.166, 10.13, 3.094], [2.684, 9.234, 8.736], [10.122, 7.352, 3.926], [7.942, 5.949, 5.155], [0.571, 5.35, 0.653], [3.839, 3.91, 0.794], [10.144, 1.126, 9.314], [7.216, 0.114, 4.85], [2.882, 8.288, 4.1], [7.873, 5.788, 9.871], [6.939, 7.931, 0.32], [7.555, 6.866, 2.561], [9.14, 3.397, 5.161], [5.647, 4.745, 3.563], [0.19, 9.441, 8.153], [7.98, 5.004, 7.601], [6.459, 7.33, 7.257], [9.639, 7.203, 1.11], [1.446, 6.995, 7.55], [2.654, 1.006, 4.676], [8.494, 0.041, 7.799], [5.735, 9.266, 9.356], [3.58, 1.695, 10.086], [0.967, 2.263, 2.832], [2.431, 4.224, 9.124], [3.354, 1.229, 1.838], [7.651, 2.021, 1.695], [8.057, 8.495, 8.954], [1.828, 9.374, 6.059], [1.042, 4.996, 3.185], [6.373, 3.621, 5.895], [4.916, 10.085, 4.32], [9.471, 3.681, 2.196], [3.593, 3.481, 3.511], [2.128, 6.185, 5.04], [9.045, 8.902, 5.806], [9.855, 0.685, 1.375], [6.453, 10.695, 2.467], [5.608, 7.242, 4.822], [3.429, 6.205, 2.294], [8.487, 2.578, 8.115], [3.992, 3.088, 6.107], [8.752, 3.262, 10.582], [0.645, 7.43, 10.162], [8.746, 9.589, 2.861], [10.331, 1.378, 6.91], [4.88, 8.196, 2.184], [10.496, 5.592, 5.932], [3.76, 7.542, 0.016], [3.884, 10.194, 0.353], [1.256, 7.473, 1.84], [7.299, 4.494, 1.415], [5.511, 1.725, 3.994], [1.153, 3.123, 5.517]], "P": [[0.35, 6.879, 0.795], [3.107, 0.752, 0.418], [6.049, 0.326, 3.877], [5.261, 6.987, 6.411], [8.279, 3.344, 1.296], [4.36, 7.059, 1.323], [7.08, 9.049, 10.065], [9.312, 1.305, 8.058]]}}, "run_times": ["melt and quench on the learned potential PET-MAD-S 1.6 (with VASP's single points, to correct its pressure), 6 runs (103 atoms): 6,043 to 7,873 s each on 4 vCPUs (AMD EPYC).", "r²SCAN+rVV10 relaxation in VASP, 6 runs (103 atoms): 193 to 383 s each on 16 vCPUs (AMD EPYC, Intel Xeon).", "r²SCAN response to a field in VASP, 4 runs (103 atoms): 509 to 1,897 s each on 16 vCPUs (AMD EPYC).", "r²SCAN response to a field in VASP (again, by damped steps, as the Born charges had missed their sum rule) (103 atoms): 1,474 s on 16 vCPUs (AMD EPYC).", "r²SCAN+rVV10 force constants in VASP, 4 runs (103 atoms): 351 to 609 s each on 16 vCPUs (AMD EPYC, Intel Xeon).", "r²SCAN+rVV10 elastic constants in VASP, 6 runs (103 atoms): 583 to 1,097 s each on 16 vCPUs (AMD EPYC, Intel Xeon).", "HSE06 levels in VASP, 4 runs (103 atoms): 101 to 181 s each on 16 vCPUs (AMD EPYC).", "r²SCAN optical spectrum in VASP, 4 runs (103 atoms): 392 to 612 s each on 16 vCPUs (AMD EPYC)."]}